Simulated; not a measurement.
{"material": "amorphous Mo₈₀Si₂₀", "nominal_atomic_percent": {"Mo": 80, "Si": 20}, "how_its_cells_were_made": "The learned potential PET-MAD-S 1.6 cooled 6 melts of about 100 atoms (starting temperature 2400 to 2800 K) at 27 to 30 K/ps, with its pressure corrected to DFT's, to 45% of their starting temperature, and then to 300 K in a few ps. VASP, in r²SCAN at one k-point, without spin, then relaxed each glass's atoms and volume at 0 K. So fast a quench leaves more disorder than a real glass has, and the composition may really crystallise or unmix.", "cell": "Number 3 of 6. One cell's values scatter about the glass's.", "atoms_in_the_cell": {"Mo": 80, "Si": 20}, "structure": {"method": "A learned potential's quench, relaxed in r²SCAN by VASP.", "cubic_cell_side_angstrom": 11.542, "positions_angstrom": {"Mo": [[11.13, 9.07, 5.71], [3.4, 3.56, 10.73], [2.06, 1.39, 0.5], [3.94, 3.02, 4.67], [4.02, 10.73, 0.27], [3.49, 0.92, 9.48], [2.71, 9.41, 9.94], [10.24, 6.51, 10.68], [1.95, 0.41, 3.3], [2.48, 8.24, 0.68], [1.59, 10.81, 5.47], [9.61, 11.26, 10.69], [0.72, 11.39, 10.33], [10.45, 3.99, 9.74], [11.35, 8.91, 0.41], [8.95, 5.03, 3.53], [9.1, 9.31, 3.06], [5.97, 10.16, 6.73], [10.41, 8.89, 9.54], [7.1, 2.82, 4.06], [2.23, 3.15, 2.31], [6.98, 7.55, 6.47], [8.57, 9.07, 0.2], [4.82, 3.61, 1.85], [8.54, 2.44, 11.22], [4.88, 7.77, 4.12], [3.03, 2.97, 7.72], [6.2, 0.55, 4.85], [9.79, 2.81, 4.91], [8.19, 3.21, 8.19], [6.53, 5.29, 8.33], [8.68, 10.16, 5.78], [0.32, 6.66, 4.31], [6.71, 1.59, 1.81], [5.81, 5.1, 3.98], [9.16, 5.82, 7.97], [3.25, 6.56, 10.55], [9.4, 7.26, 5.2], [5.72, 0.94, 8.05], [11.53, 6.84, 7.39], [10.34, 1.54, 8.96], [0.88, 6.33, 1.56], [1.38, 0.74, 7.76], [3.45, 10.14, 7.48], [6.11, 2.89, 10.23], [2.62, 7.3, 7.93], [2.87, 5.23, 3.82], [6.31, 9.55, 1.93], [9.86, 4.74, 0.88], [7.41, 7.05, 3.37], [10.07, 7.18, 2.12], [3.75, 0.94, 6.17], [4.61, 5.56, 6.28], [11.11, 2.23, 0.41], [0.68, 9.07, 3.03], [10.85, 11.32, 1.59], [5.59, 5.53, 10.86], [7.71, 5.07, 5.84], [10.77, 0.74, 6.14], [8.19, 0.98, 6.77], [4.44, 0.83, 2.91], [7.62, 9.95, 8.81], [1.39, 5.01, 8.96], [7.76, 7.41, 9.57], [0.9, 9.48, 7.95], [6.58, 11.44, 11.14], [7.73, 6.8, 0.76], [1.31, 2.6, 5.18], [1.91, 5.04, 6.25], [5.88, 3.1, 6.47], [11.48, 4.24, 3.02], [5.03, 6.79, 1.75], [8.82, 0.65, 3.83], [3.6, 9.64, 2.64], [5.54, 8.52, 11.25], [5.23, 7.77, 8.77], [11.5, 3.31, 7.37], [7.18, 4.34, 1.46], [2.24, 8.11, 5.48], [1.0, 4.33, 11.52]], "Si": [[4.01, 5.11, 8.68], [11.35, 1.73, 3.13], [8.32, 11.26, 1.47], [10.06, 10.78, 7.99], [2.6, 7.46, 3.06], [10.94, 10.91, 4.06], [9.16, 2.68, 2.26], [1.65, 10.56, 1.13], [6.85, 9.39, 4.37], [9.19, 8.33, 7.48], [4.64, 1.58, 0.29], [0.96, 7.43, 9.98], [5.1, 10.32, 9.39], [3.14, 5.29, 1.14], [10.6, 5.01, 5.72], [4.5, 8.09, 6.47], [1.22, 2.43, 9.7], [8.07, 4.87, 10.42], [7.85, 0.98, 9.31], [4.13, 10.35, 4.9]]}}, "density": {"method": "The volume that VASP's r²SCAN gave after the learned potential's quench.", "known_error": "Against 31 measured amorphous metals it was 3% high on average, and its root-mean-square error in a change was 9%.", "g_per_cm3": 8.9}, "resistivity": {"method": "Calculated by the Kubo–Greenwood formula, in r²SCAN without spin, by our plane-wave PAW DFT code, at 500 eV on a shifted 3×3×3 mesh. The formula's delta function is broadened to a half-width of 0.1 eV at 1/e of its height. The conductivity is averaged over the axes. The structure is VASP's relaxed one, with no thermal motion, so the temperature enters only by the Fermi function. Spin–orbit coupling, localisation beyond the cell, and a real sample's impurities, voids and surfaces are left out.", "known_error": "It narrowly missed our bar on 93 measured amorphous metals with under 40% of Mn, Fe and Co. It was about 10% low on average, and the root-mean-square error of the logarithm was 26% (32% among films), against 53% for one constant. By a split made afterwards, the 71 that are based on transition metals give 21% against 28%, with 83% of clearly different pairs in the right order, where our bar is 85%. All ten that measure over 300 µΩ cm came out at 0.4 to 0.7 of that. Only one of the 93 held nitrogen, and none was a boride or phosphide of an early transition metal.", "cautions": ["Some of these results are doubtful; see the notes after them."], "at_300_k_microohm_cm": 147.0, "at_other_broadenings_microohm_cm": {"0.05 eV": 155.0, "0.2 eV": 141.0, "0.4 eV": 132.0}, "notes_on_the_results": {"cautions": ["In this cell, the program found no broadening at which the conductivity is level at 300 K.", "Among the checked alloys that were calculated at 100 to 200 µΩ cm, one constant did as well as this method (22%), so a small difference from another such alloy may not be real."]}}, "density_of_states": {"method": "Our sums over the same levels, in r²SCAN without spin, by our plane-wave PAW DFT code, each broadened by exp(−x²/s²) with s = 0.15 eV, and counting both spins.", "known_error": "It wasn't checked against measurements. A measured Sommerfeld coefficient is larger than the bare one, by the electrons' coupling to vibrations and spins.", "at_the_fermi_level_per_ev_and_atom": 0.65}, "run_times": ["r²SCAN ground state and Kubo–Greenwood sums in our DFT code (100 atoms): 250 s on 16 vCPUs (AMD EPYC)."]}